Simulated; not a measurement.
{"formula": "Hf3NiIr2Ga2Al", "space_group": "Amm2", "property": "Mössbauer parameters", "of": {"nucleus": "193Ir"}, "method": {"name": "r²SCAN", "program": "dft", "known_error": "These runs use's own PAW data, which differ from the ground state's."}, "notes": ["Spin–orbit coupling is left out, which can move the gradients at and beside Hf and Ir. In our tests it moved some heavy elements' by next to nothing, and Bi's in Bi₂Se₃ by over half."], "structure": {"cell": {"a": 3.218, "b": 12.607, "c": 7.227}, "sites": [["Hf", "2a", 0, 0, 0], ["Hf", "4d", 0, 0.1968, 0.4185], ["Ni", "2a", 0, 0, 0.6128], ["Ir", "4e", 0.5, 0.1644, 0.1167], ["Ga", "4e", 0.5, 0.1305, 0.7415], ["Al", "2b", 0.5, 0, 0.3551]], "relaxed_in": "r²SCAN", "starting_structure": "a calculated one from the Open Quantum Materials Database"}, "values": {"sites": {"Ir": {"isomer_shift_mm_per_s": 1.38, "quadrupole_splitting_mm_per_s": 6.65, "Vzz_1e21_V_per_m2": 42.8, "asymmetry": 0.2, "Vzz_axis": "along a"}}}, "ground_state": {"method": "r²SCAN", "program": "dft", "energy_above_hull_meV_per_atom": 4, "magnetic_order": "none"}, "notes_on_the_results": {"notes": ["The parameters are for atoms at rest. Velocities are for the γ ray of 73 keV. The splitting has the sign of eQVzz, for the ground level's tabulated quadrupole moment Q of +751 mb (Stone, IAEA, INDC(NDS)-0833, 2021).", "By Löwdin's projections in the DFT code, Ir's d orbitals hold 7.96 electrons, and dxy + dx²−y² − (dxz + dyz)/2 − dz² is +0.11, with z along the axis of Vzz. These counts move charge from anions to cations, so they compare only between sites with like neighbours, and to about 0.03 electron. A positive imbalance makes Vzz more positive, but uneven p orbitals, which aren't counted, often outweigh it.", "The isomer shift is against Ir metal, from the density at the nucleus by a straight line that is fitted to the measured shifts of 7 sites. So few sites make the known error itself unsure, and five of them are complex ions, which we calculated in salts of our own choice."]}, "run_times": {"this_property": ["r²SCAN single point with electric field gradients (9 atoms, 2,688 k-points): 87 s on 16 vCPUs (Intel Xeon).", "r²SCAN single point with electric field gradients on a coarser k-mesh as a check (9 atoms, 1,280 k-points): 3.3 min on 4 vCPUs (Intel Xeon).", "r²SCAN single point (9 atoms, 600 k-points): 54 s on 4 vCPUs (AMD EPYC).", "Together these used 40 vCPU-minutes."]}}